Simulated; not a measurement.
{"series": "XPS lines: the Si vacancy in a stack of HfO₂ on Si(001), by its depth at interface 1, the upper (001) face of Si under HfO₂", "what_changes": "its depth. The atom with the hole differs too, as each member says", "about": "These values are gathered from the members' own records, and the series may have further members that aren't given here. A pair of members is compared in the methods that have both. The methods disagree on it if two put it in opposite orders, each by more than any stated margin, and it's otherwise too close to tell if one is within that margin. Signs are counted likewise. A percentage is null where the mean size is within the margin. Agreement between methods doesn't show that they're right.", "quantities": [{"quantity": "the change that the defect makes in an atom's Si 2p binding energy, in eV, with the defect in charge 0", "methods_and_checks": ["XPS binding energies by ΔSCF in VASP 6.6.1, with plane waves to 420 eV and PAW potentials, in the screened hybrid HSE06, the meta-GGA r²SCAN and the GGA PBEsol, each self-consistent. A binding energy is the total energy with one core electron taken from one atom, less the ground state's, with the atoms held. The valence electrons relax about the hole. The hole is spherical and has no spin, and the other core electrons are frozen, so there are no multiplets, spin–orbit splittings, satellites or widths. The structures were relaxed beforehand in our DFT code's HSE06. The runs have the one k-point (¼, ¼, ¼). The electron leaves the cell, and the hole's periodic images are removed by this study's own solution of Komsa and Pasquarello's model, with the layers' calculated optical permittivities. That leaves a lone hole at its nearest interface, with the thick layer on each side going on for ever, and with any layer of under 8.5 Å between them as it is. No layer has free carriers. The defect has the lowest form that a search found near its site, from starts that were built by rule or proposed by learned potentials. It's named as it was built, and its bonds show what it became. Only a few of the added and near atoms have a hole. Most near ones were picked for a bond to an added atom or for the largest change of their potential in our DFT code, so they aren't typical. Each charge has the spin that a search for lower electronic states found in our DFT code, and keeps it with the hole. Of the charges that stayed at the defect, those given are up to three that HSE06 has lowest as the Fermi level crosses the gap of Si, with the one at its top, and the neutral one of a bare O vacancy. None under −4 was tried, and those over +4 only for some impurities and added protons. The defect's own images are removed by that model too, with static permittivities, and its cell is lined up with the clean stack at the far atoms. Each binding energy is calculated as a difference from the same line in a gas, and put on an absolute scale by the measured Si 2p at 107.3 eV in SiH₄ (as given in Ozaki, arXiv:1607.05544, 2016). A shift uses no measured value. The valence edge of Si is its bulk's, at the layer's middle in the clean stack, in each functional's own bands, and a crystal's includes spin–orbit coupling. Its distance from this cell's last filled level is our DFT code's, with r²SCAN's for PBEsol. A measurement from the Fermi level is higher by that level's height over the edge. Against measurements, this study's HSE06 values (r²SCAN's at metals) were off on average by 0.32 eV (28.4%) in 55 shifts of atoms at interfaces or defects (with the right sign in 50 of the 51 of 0.3 eV or more), 0.33 eV (12.1%) in 16 shifts between layers (with the right sign in 16 of the 16 of 0.3 eV or more) and 0.42 eV (42% of a typical shift of 1 eV) in 38 lines counted from another element's or from a metal's Fermi level. Our marks are 25% with nine right signs in ten for each of the first two groups, and 0.5 eV for the third. By those, the first misses. Without GeO₂'s values, whose miss led us to change Ge's PAW file, the first group was 0.29 eV (26.6%) off, and the first misses. 49 more measured values have no calculated one. A measured peak's assignment to a bonding is itself often inferred, and some were measured on another shell, as Ga's and Ge's 3d. Of the shifts in the first two groups, Si's 36 were 0.20 eV (10.8%) off. As a test of the frozen core, HSE06's shifts between gas molecules were set against all-electron ΔSCF in PySCF: Si 2p was, on average over 5 shifts, 0.26 eV (12%) too large. Each value is one atom's, in one small model, and atoms of one bonding differ by a few tenths of an eV in a glass. The core is frozen but for the hole."], "members": [{"member": "a vacancy of Si (built at Si77), 4.6 Å into the Si from interface 1: Si80, 3.8 Å from the defect's centre, with bonds to three Si", "note": "With the defect in charge 0, the defect has rebonded, and left the site at which it was built; Si86 lies 1.9 Å from its own site in the clean stack; Si86 has moved onto the site of Si77.", "HSE06": 0.47, "r²SCAN": 0.39, "PBEsol": 0.37}, {"member": "a vacancy of Si (built at Si77), 4.6 Å into the Si from interface 1: Si86, 0.6 Å from the defect's centre, with bonds to four Si", "note": "With the defect in charge 0, the defect has rebonded, and left the site at which it was built; Si86 lies 1.9 Å from its own site in the clean stack; Si86 has moved onto the site of Si77.", "HSE06": 0.59, "r²SCAN": 0.51, "PBEsol": 0.49}, {"member": "a vacancy of Si (built at Si98), 0.4 Å into the Si from interface 1: Si90, 2.1 Å from the defect's centre, with bonds to two Si and one O", "HSE06": 1.27, "r²SCAN": 1.23, "PBEsol": 1.09}], "agreement": {"margin": 0.1, "all methods": {"on_each_member's_sign": {"agree": 3, "disagree": 0}, "on_each_pair's_order": {"agree": 3, "disagree": 0}}, "r²SCAN against HSE06": {"on_each_member's_sign": {"agree": 3, "disagree": 0}, "on_each_pair's_order": {"agree": 3, "disagree": 0}, "mean_difference": -0.0667, "mean_absolute_difference_as_percent_of_the_mean_size": 8.6, "mean_absolute_difference_in_changes_between_members_as_percent_of_their_mean_size": 5.0}, "PBEsol against HSE06": {"on_each_member's_sign": {"agree": 3, "disagree": 0}, "on_each_pair's_order": {"agree": 3, "disagree": 0}, "mean_difference": -0.127, "mean_absolute_difference_as_percent_of_the_mean_size": 16.3, "mean_absolute_difference_in_changes_between_members_as_percent_of_their_mean_size": 10.0}}}]}